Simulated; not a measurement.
{"formula": "Y6C2Se2S", "space_group": "C2/m", "property": "optical response and colour of a metal", "method": {"name": "r²SCAN", "program": "dft", "known_error": "In our tests on 21 metals, its reflectance near 633 nm missed the measured one by 4 percentage points in the median, but by 19 to 28 in copper, TiN and AuAl₂, and in an earlier test by 38 in VN."}, "notes": ["The spectrum is that of independent particles, without local fields or spin–orbit coupling. The free electrons' damping isn't calculated, but taken as 0.1 eV. The transitions between bands are smeared by 0.1 eV, and their lifetimes, which would smooth peaks and dips, are left out.", "A reflectance is a flat surface's at normal incidence, and the colour is that of its mirror reflection in daylight. They and ε are means over polarisations. The film is free-standing and has that mean ε, and the sunlight is AM1.5G. The sphere is far smaller than the wavelength, and a value for a range is a mean over photon energy. The dip is the lowest clear local minimum from 390 to 750 nm, and its place is only rough.", "The lowest plasmon is taken as the first energy at which ε₁ rises through zero with an ε₂ under 2, or under 5 if that zero is sharp. The strongest peak of energy loss can lie far higher. Over 8 eV ε₁ often grazes zero, so the plasmon can be many eV wide, and another zero could have counted. Its energy hasn't been tested against measurement."], "structure": {"cell": {"a": 6.569, "b": 11.417, "c": 6.799, "beta": 107.6}, "sites": [["Y", "4i", 0.2958, 0, 0.7847], ["Y", "8j", 0.2467, 0.1785, 0.2132], ["C", "4g", 0, 0.3307, 0], ["Se", "4h", 0, 0.1585, 0.5], ["S", "2a", 0, 0, 0]], "relaxed_in": "r²SCAN", "starting_structure": "a calculated one from the Alexandria database"}, "values": {"unscreened_plasma_energy_of_free_electrons_eV": 2.94, "least_unscreened_plasma_energy_over_polarisations_eV": 2.24, "polarisation_of_plasmon_and_onset": "in the direction in which the crystal conducts best", "lowest_plasmon_eV": 16.33, "interband_onset_eV": null, "reflectance_percent": {"450 nm": 31, "550 nm": 32, "633 nm": 27, "650 nm": 27}, "permittivity_at_633_nm": {"ε1": 5.7, "ε2": 5.9}, "dip_in_reflectance": {"wavelength_nm": 700, "reflectance_percent": 26}, "interband_ε2": {"0.5 eV": 20, "0.75 eV": 18, "1 eV": 10, "1.25 eV": 6.8, "1.5 eV": 6.2, "2 eV": 6.0, "3 eV": 5.8, "5 eV": 6.5}, "colour_CIELAB": {"L*": 63, "a*": -5, "b*": 0, "C*": 5}, "sunlight_absorbed_by_an_opaque_piece_percent": 63, "daylight_through_a_10_nm_film_percent": 48, "width_of_hyperbolic_range_eV": 0.0, "absorption_of_a_small_sphere_in_water_um2_per_um3": {"400 to 700 nm": 17, "700 to 1350 nm": 13}, "mean_interband_ε2_from_800_to_2500_nm": 12}, "ground_state": {"method": "r²SCAN", "program": "dft", "energy_above_hull_meV_per_atom": 12, "magnetic_order": "none"}, "notes_on_the_results": {"notes": ["The free electrons' plasma energy is 2.94 eV (3.4 along b, 3.1 at 4° from a and 2.2 nearly perpendicular to the ab plane). The plasmon is given for light polarised in the direction in which the crystal conducts best. That polarisation's ε₁ first rises through zero at 1.32 eV, but with an ε₂ of 5.8 that is too damped to count as a plasmon. The lowest zero that is sharp, or has little loss, is the plasmon at 16.33 eV.", "Up to 8 eV, the mean ε₂ of the transitions between bands has local peaks of 8.4 at 2.4 eV and 7.3 at 6.1 eV. For light polarised in the direction in which the crystal conducts best, the ε₂ of the transitions between bands is already over 1 at 0.3 eV, the lowest energy that is looked at, so no onset is given. A clear window, in which it stays under 1 just above the plasmon, is looked for only where the plasmon lies under 5 eV.", "At 633 nm, depending on the polarisation, the reflectance runs from 25 to 31%, a contrast of 6 points.", "Between 0.5 and 5 eV, a small sphere of it in water absorbs with its most prominent peak at 1.27 eV, where its cross-section for each volume is 15 μm² per μm³ and ε is −0.76 + 5.8i for the polarisation that absorbs most. By 5 eV that cross-section has risen further, to 38. The sphere's plasmon needs ε₁ near −3.5 and a small ε₂.", "From 0.48 eV to 1.47 eV, ε₁ is negative for one polarisation and positive for another, and that is the widest of several such stretches. But to count as hyperbolic it has to be larger in size than ε₂ in both, and no such range is 0.05 eV wide. Within that stretch it comes nearest at 1.23 eV, where ε is −4.1 + 8.3i at 6° from a and 3.9 + 8.0i nearly perpendicular to the ab plane."]}, "run_times": {"this_property": ["r²SCAN single point with independent-particle optics (11 atoms, 294 k-points, 157 bands, k·p interpolation between the k-points): 50 s on 16 vCPUs (AMD EPYC)."]}}